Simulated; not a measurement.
{"step": "SiI2OH* → SiIOH* + I*", "face": "hexagonal MoSi₂(10-11)", "about": "Part of a network of reactions for the thermal atomic layer deposition of MoSi2 on itself. The slab was cut from the crystal at rev-vdW-DF2's lattice (a = 4.612, c = 6.600 Å), and is 6.8 Å thick, with its lowest 45% of atoms held and Si outermost. In rev-vdW-DF2 it had the lowest surface energy, by only 0.7%, of 24 endings of 6 low-index faces that aren't polar, each in its smallest cell, at chemical potentials midway between those of the film's equilibria with its two neighbouring solids. In rev-vdW-DF2's tests of this slab with Cl, CO and an adatom, a finer k-mesh than the energies' moved an energy of adsorption by up to 0.02 eV (1.5%), a wider cell (where the site was the same) by 0.02 eV (1.3%), and more held layers by 0.03 eV (2.0%), where the percentages are of those energies' mean size. The solid MoSi2 of a cycle's reactions is the usual form, against which this one's static energy is +0.028 eV an atom in rev-vdW-DF2. The film is taken to be this form of the crystal, though it may grow in another, or be amorphous.", "method": "Plane-wave PAW DFT in our DFT code. rev-vdW-DF2 made the structures and vibrations, from starts that learned potentials proposed, and r²SCAN+rVV10, optB88-vdW and RPBE are single points on those structures. optB88-vdW is close kin to rev-vdW-DF2, so their agreement shows little, and RPBE has no dispersion, so it binds large fragments too weakly. A star marks what is adsorbed. Each fragment is alone in its cell on a clean face, where a film that grows is crowded and rough. Energies are electronic, with no zero-point energy unless they say so. The slab is Mo18Si42, with its lowest 27 atoms held, in a cell of 1.07 nm² by 22.5 Å, with a dipole correction. Its k-mesh is 2×2 shifted for structures and 3×3 for energies, which are extrapolated from a Gaussian smearing of 0.2 eV. Each energy had a search for lower electronic states. rev-vdW-DF2's also tested for a magnet, and the other methods have spin only where it found one. Wavenumbers are with the slab held still, so by the reduced mass the stretch of a bond to one of its atoms is too low, by up to about half where that atom is much the lighter. Reactants and products are each at their lowest found, and apart, from runs that aren't among those timed here. Atoms count as bonded within 1.22 times the sum of their covalent radii plus 0.1 Å, and hollows of different stacking aren't told apart.", "search": "The learned potential PET-MAD began 18 scans and 40 guesses with the bonds half made, and refined the lowest, which it also tried at 24 other places. Another learned potential climbed from 32 copies of the lowest tops. DFT tried 1 of the lowest paths, and a lower one may exist. Moves between sites and conformers are taken to be faster than the step. One calculator jumped between all these structures, which is the likely cause of any warning on its trajectory's energy.", "known_errors": ["Against 15 barriers of small molecules on Ru, Rh, Ir and NiAl, derived from measurements (three are those of functionals that match molecular beams, one of them RPBE), the mean absolute error was 0.41 eV (46% of the mean size) in rev-vdW-DF2, 0.50 (55%) in r²SCAN+rVV10, 0.35 (39%) in optB88-vdW and 0.16 (18%) in RPBE. On average rev-vdW-DF2 put the 7 from the gas 0.56 eV (77%) too low, the 5 splittings on the surface 0.29 eV (31%) too low and the 3 recombinations 0.28 eV (22%) too high. In rev-vdW-DF2, 29 differences between them of over 0.2 eV (0.87 on average) were 58% off, and 86% had the right sign. So rev-vdW-DF2 missed our pass mark (0.2 eV and 25%, with differences under 50% off and 85% right in sign). RPBE met it. Trends between faces are barely tested. No measured case had a halogen, a precursor or a large ligand, or was on Mo or a silicide.", "A random 162 steps were searched again on PET-MAD alone, about three times as hard and from another seed. In rev-vdW-DF2 its top was over 0.1 eV lower (about 14% of a typical barrier) in 24, and that much higher in 11. Only 10 of the lower ones were converged saddles that lead to the products, and those were at most 0.5 eV lower.", "As a test of the program alone, VASP made r²SCAN+rVV10 single points on the same structures for 1099 steps of smaller fragments without spin. Its barriers differed from our DFT code's by a mean 0.004 eV (0.6% of their mean size), and by at most 0.03."], "outcome": "The top is a saddle that was converged on DFT's forces, with a negative curvature along its mode. DFT relaxations from its two sides gave the structures before and after it. Those could stop at 0.05 eV/Å, so either may be a shelf and no true minimum.", "top_above_the_reactants_eV": {"rev-vdW-DF2": 0.13, "r²SCAN+rVV10": 0.15, "optB88-vdW": 0.13, "RPBE": 0.13, "range": "0.02 eV, 15% of their mean size (0.02 eV without RPBE)"}, "reaction_energy_eV": {"rev-vdW-DF2": -0.66, "r²SCAN+rVV10": -0.76, "optB88-vdW": -0.57, "RPBE": -0.53, "range": "0.23 eV, 37% of their mean size (0.19 eV without RPBE)", "signs": "agree"}, "rates": {"about": "By transition-state theory, at kT/h over the highest in free energy of the top and the two sides, with no tunnelling, diffusion or count of equivalent paths. Where two fragments meet, a constant is per site, and is to be multiplied by both coverages. The adsorbate's atoms vibrate harmonically on a rigid slab, with imaginary modes and those under 50 cm⁻¹ raised to that, which understates the entropy of what is loosely bound.", "°C": [200, 300, 400], "forward": {"rev-vdW-DF2_zero_point_change_to_the_top_eV": -0.02, "rev-vdW-DF2_prefactor_over_the_top_at_300_°C_per_s": "5.7e+12", "log10_rate_constant_per_s": {"rev-vdW-DF2": [11.5, 11.7, 11.9], "r²SCAN+rVV10": [11.4, 11.6, 11.8], "optB88-vdW": [11.6, 11.8, 12.0], "RPBE": [11.6, 11.8, 12.0], "range": [0.2, 0.2, 0.2], "range_without_RPBE": [0.2, 0.2, 0.2]}}, "backward": {"rev-vdW-DF2_zero_point_change_to_the_top_eV": -0.02, "rev-vdW-DF2_prefactor_over_the_top_at_300_°C_per_s": "1.0e+13", "log10_rate_constant_per_s": {"rev-vdW-DF2": [4.8, 6.3, 7.3], "r²SCAN+rVV10": [3.6, 5.3, 6.5], "optB88-vdW": [5.8, 7.1, 8.0], "RPBE": [6.2, 7.5, 8.3], "range": [2.6, 2.2, 1.8], "range_without_RPBE": [2.2, 1.8, 1.5]}}}, "in_rev-vdW-DF2": {"apart": {"SiI2OH*": "O to 1 Si; Si to 1 Mo and 1 Si", "I*": "I to 1 Mo and 1 Si", "SiIOH*": "O to 1 Si; Si to 2 Mo and 3 Si"}, "along_the_path": {"before": {"eV_against_the_top_on_the_structures_mesh": -0.13, "parting_Si3–I5_Å": 2.62, "bonded": "O to 1 Si; Si to 1 Mo and 1 Si"}, "top": {"eV_against_the_top_on_the_structures_mesh": 0.0, "parting_Si3–I5_Å": 3.37, "bonded": "O to 1 Si; Si to 1 Mo and 2 Si; I to 1 Si"}, "after": {"eV_against_the_top_on_the_structures_mesh": -0.04, "parting_Si3–I5_Å": 4.1, "bonded": "O to 1 Si; Si to 1 Mo and 2 Si; I to 1 Si"}}, "at_the_top": {"bonds_to_the_slab_Å": {"O1–Si(s)": [1.97], "Si3–Mo(s)": [2.37], "Si3–Si(s)": [2.77, 2.77], "I5–Si(s)": [2.67]}, "own_bonds_Å": {"O1–H2": 0.98, "O1–Si3": 1.78, "Si3–I4": 2.46}, "bader_charge_e": -0.61, "bader_charges_e": {"O1": -1.45, "H2": 0.59, "Si3": 1.1, "I4": -0.44, "I5": -0.41}, "work_function_eV": {"clean": 5.07, "with_it": 4.72}, "d_band_centre_of_the_bonded_atoms_when_clean_eV": -0.1, "largest_move_of_a_slab_atom_Å": 0.2, "wavenumbers_cm-1": "47i 30 35 45 69 98 107 177 198 267 347 447 595 874 3550", "structure_Å": "O1 0.00 0.00 1.36; H2 0.37 -0.62 2.02; Si3 -1.75 0.30 1.15; I4 -2.46 0.98 3.40; I5 -2.22 -2.92 2.05; Si(s) 0.36 -0.31 -0.56; Mo(s) -2.13 0.47 -1.19; Si(s) -1.08 2.74 0.04; Si(s) -2.78 -3.57 -0.49"}}, "notes_on_the_results": {"doubts": ["I* moves an atom of the slab by 0.85 Å, so it doesn't simply lie on the face as that was cut."]}, "run_times": ["a search for a fragment's poses with the learned potential PET-MAD (65 atoms): 595 s on 16 vCPUs (Intel Xeon).", "a search for a step's saddles with the learned potential PET-MAD (65 atoms): 1,035 s on 16 vCPUs (AMD EPYC).", "rev-vdW-DF2 search for a saddle and its ends in our DFT code, with the learned potential PET-MAD choosing the steps (65 atoms): 191 s on 16 vCPUs (Intel Xeon).", "rev-vdW-DF2 relaxation of a slab in our DFT code (60 atoms): 35 s on 16 vCPUs (Intel Xeon).", "rev-vdW-DF2 single point on a slab in our DFT code, with a search for lower electronic states, 3 runs (60 to 65 atoms): 17 to 342 s each on 16 vCPUs (AMD EPYC).", "r²SCAN+rVV10 single point on a slab in our DFT code, with a search for lower electronic states, 2 runs (60 to 65 atoms): 61 to 77 s each on 16 vCPUs (AMD EPYC).", "optB88-vdW single point on a slab in our DFT code, with a search for lower electronic states, 2 runs (60 to 65 atoms): 81 to 101 s each on 16 vCPUs (Intel Xeon).", "RPBE single point on a slab in our DFT code, with a search for lower electronic states, 2 runs (60 to 65 atoms): 34 to 35 s each on 16 vCPUs (AMD EPYC, Intel Xeon).", "searches for saddles and their ends with a learned potential, and not DFT (65 atoms): 27 s on one shared H100.", "rev-vdW-DF2 force constants of an adsorbate by finite differences in our DFT code (65 atoms): 482 s on 16 vCPUs (Intel Xeon)."]}